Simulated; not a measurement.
{"formula": "NiSiO3", "space_group": "C2/c", "property": "surface energy and band edges", "of": {"face": "(1 1 0)", "termination": "O, with Ni at 0.44 Å and O at 0.64 Å beneath it as cut"}, "method": {"name": "r²SCAN+U (U = 2.4 eV on Ni) on a slab, with HSE06 for the band edges that are marked so", "program": "dft", "known_error": "Magnets with a gap are untested, and on ten faces of other crystals ionisation energies were on average 0.8 eV too low in r²SCAN and 0.4 eV off in HSE06, and up to 1.7 and 1.1 too low. No slab in those tests had a U."}, "notes": ["The slab was started in the crystal's magnetic order, and no other was tried at the face.", "The band edges are the crystal's own, and leave out the face's states in the gap.", "The moments are sizes, for each element's outermost atoms, however deep those lie. Each is within a sphere whose radius is about 0.4 of its atom's shortest bond, so a change in that bond at the face changes the value by that alone.", "The cut breaks 17.8 Ni–O (2.02 to 2.16 Å) bonds per nm², for the two new faces together.", "With a U, the d or f electrons at a face may have several states, and no other was sought.", "The slab is bare and stoichiometric. A learned potential (PET-OMat) chose its cut and starting positions, from which r²SCAN+U relaxed it, with its middle held. A reconstruction may have been missed.", "The remaining notes are on the crystal's structure and ground state.", "In our tests on oxides of divalent Mn or Ni, the gap in r²SCAN with a U was mostly too narrow, by up to 1.8 eV.", "r²SCAN+U can choose the wrong magnetic order, or give one to a crystal that really has none."], "values": {"surface_energy_J_per_m2": 1.07, "ionisation_energy_eV": 7.63, "electron_affinity_eV": 3.99, "ionisation_energy_hse06_eV": 8.36, "electron_affinity_hse06_eV": 3.48, "gap_at_face_eV": 3.12, "filled_surface_states_above_valence_top_eV": 0.35, "empty_surface_states_below_conduction_bottom_eV": 0.16, "tensile_surface_stress_averaged_over_directions_N_per_m": 1.4, "outer_atoms_move_out_from_slab_middle_A": {"O": 0.03}, "moment_within_spheres_of_topmost_atoms_μB": {"Ni": 1.65}, "their_moment_within_spheres_in_the_crystal_μB": {"Ni": 1.73}}, "structure": {"cell": {"a": 10.001, "b": 8.779, "c": 5.296, "beta": 112.58}, "sites": [["Ni", "4e", 0, 0.0949, 0.25], ["Ni", "4e", 0, 0.7449, 0.25], ["Si", "8f", 0.2063, 0.4099, 0.2017], ["O", "8f", 0.1177, 0.0913, 0.6648], ["O", "8f", 0.123, 0.2506, 0.1537], ["O", "8f", 0.1512, 0.475, 0.8856]], "relaxed_in": "r²SCAN+U (U = 2.4 eV on Ni)", "starting_structure": "a calculated one from the Open Quantum Materials Database", "slab": {"atoms": 120, "thickness_A": 19.1, "surface_cell": {"a": 5.3, "b": 12.82, "gamma": 96.5}}}, "ground_state": {"method": "r²SCAN+U", "program": "dft", "energy_above_hull_meV_per_atom": 22, "magnetic_order": "antiferromagnetic"}, "run_times": {"this_property": ["The learned potential PET-OMat, first guess at the structure, which DFT may not use (40 atoms): 14 s on 4 vCPUs (AMD EPYC).", "The learned potential PET-OMat, screening and relaxations of candidate slabs, 5 runs: from 8 s (at most 96 atoms) to 27 min (at most 200 atoms, 9 faces) on 16 vCPUs, summing to 43 min.", "r²SCAN+U relaxation in a fixed cell, 6 runs (spin-polarised, cell with vacuum): from 1.7 min (80 atoms, 8 k-points, 6 steps) to 8.1 min (200 atoms, 4 k-points, 13 steps) on 16 vCPUs (AMD EPYC), summing to 22 min.", "r²SCAN+U single point, 14 runs (spin-polarised): from 14 s (40 atoms, 30 k-points) to 13 min (120 atoms, 77 k-points, cell with vacuum) on 16 vCPUs (AMD EPYC), summing to 34 min.", "r²SCAN+U single point with band energies, 5 runs (spin-polarised): from 11 s (40 atoms, 16 k-points, bands at 1 k-point) to 9.2 min (200 atoms, 6 k-points, bands at 17 k-points, cell with vacuum) on 16 vCPUs (AMD EPYC), summing to 20 min.", "HSE06 single point with band energies (40 atoms, 16 k-points, bands at 4 k-points, spin-polarised): 79 s on 16 vCPUs (AMD EPYC).", "HSE06 single point, 2 runs (80 atoms, spin-polarised, cell with vacuum): 4.3 min (3 k-points) and 5.8 min (6 k-points) on 16 vCPUs (AMD EPYC).", "Together these used 35 vCPU-hours.", "These runs were for 3 cuts of its faces together."]}}